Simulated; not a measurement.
{"formula": "K3Pr2HoS6", "space_group": "C2/m", "property": "relaxed structure and formation energy", "method": {"name": "r²SCAN+rVV10", "program": "our DFT code"}, "notes": ["A learned potential took the relaxation's first steps, and DFT finished it. No distortion of lower symmetry was looked for, except any that an order of spins or orbitals brings, so the crystal may be unstable against one.", "The hull is built from a list of measured and predicted phases of these elements, in the same method. Most of those were relaxed by a learned potential and then loosely by DFT, which in a few left the potential's cell as it was.", "A label such as K1 counts that element's sites, in the structure's order.", "The formation energy is relative to bcc K, double hcp Pr, hcp Ho (taken without spin, though weak 5d moments would lower that metal by about 20 meV per atom in r²SCAN with 4f frozen) and orthorhombic S₈.", "Our list of phases has no other structure of this formula, so none was compared.", "Pr and Ho are calculated as trivalent, with their 4f electrons held in the core, so those moments and levels are left out. Their PAW files are pslibrary's, regenerated with an added f projector that was set by agreement with VASP.", "Holding 4f in the core leaves false steps in formation energy from one lanthanide to the next. The energy above the hull mostly cancels these steps. A frozen 4f shell overstates the lanthanides' contraction. In our r²SCAN tests against measured cells, insulators' volumes were typically 2% too large with Pr or Nd and 1 to 2% too small with Dy to Tm, against 0.5% too large with Y, La or Lu.", "The gap in r²SCAN+rVV10 is usually too narrow, but the 4f levels that are left out, above all Pr's and Tb's, can really lie inside a wide gap, and make the real one narrower still."], "values": {"formation_energy_eV_per_atom": -2.152, "energy_above_hull_meV_per_atom": 6, "band_gap_eV": 2.55, "gap_is_direct": false, "least_direct_gap_eV": 2.85, "density_g_per_cm3": 3.88, "volume_Å3_per_atom": 27.0, "magnetic_order_without_4f_moments": "none", "dimensions_of_bonding": 3, "is_polar": false, "nearest_neighbours_Å": {"Ho–S": 2.76, "Pr–S": 2.87, "K–S": 3.16}, "neighbours": {"K1": "6 S (4 at 3.16 and 2 at 3.26 Å) [KS₆ octahedron, angles 78 to 102°]", "K2": "6 S (2 at 3.16, 2 at 3.17 and 2 at 3.24 Å) [KS₆ octahedron, angles 78 to 100°]", "Pr": "6 S at 2.87 Å [PrS₆ octahedron, angles 83 to 95°]", "Ho": "6 S at 2.76 Å [HoS₆ octahedron]", "S1": "1 Ho at 2.76 Å, 2 Pr at 2.87 Å and 3 K (2 at 3.17 and 1 at 3.26 Å)", "S2": "1 Ho at 2.76 Å, 2 Pr at 2.87 Å and 3 K (2 at 3.16 and 1 at 3.24 Å)"}, "lowest_mixture_of_other_formulas": [{"formula": "KPrS2", "space_group": "R-3m", "share_of_atoms": 0.667, "formation_energy_eV_per_atom": -2.134, "structure_is_from": "the Materials Project"}, {"formula": "KHoS2", "space_group": "R-3m", "share_of_atoms": 0.333, "formation_energy_eV_per_atom": -2.208, "structure_is_from": "the Materials Project"}], "energy_above_that_mixture_meV_per_atom": 6}, "structure": {"cell": {"a": 7.167, "b": 12.413, "c": 7.666, "beta": 108.18}, "sites": [["K", "2a", 0, 0, 0], ["K", "4g", 0, 0.3319, 0], ["Pr", "4h", 0, 0.1665, 0.5], ["Ho", "2d", 0, 0.5, 0.5], ["S", "4i", 0.2485, 0, 0.7092], ["S", "8j", 0.2304, 0.3393, 0.7092]], "relaxed_in": "r²SCAN+rVV10", "before_relaxation": {"source": "a calculated one from the Alexandria database", "space_group": "C2/m", "cell": {"a": 7.215, "b": 12.497, "c": 7.778, "beta": 108.04}, "sites": [["K", "2a", 0, 0, 0], ["K", "4g", 0, 0.3325, 0], ["Pr", "4h", 0, 0.1665, 0.5], ["Ho", "2d", 0, 0.5, 0.5], ["S", "4i", 0.2464, 0, 0.7057], ["S", "8j", 0.2298, 0.3388, 0.706]]}}, "notes_on_the_results": {"notes": ["Through its 6 S, Pr shares edges with 3 Pr and 3 Ho. Through its 6 S, Ho shares edges with 6 Pr. That count leaves out K.", "No moments survive from a start with parallel spins.", "The band gap is indirect, from Γ to the zone-boundary point k = (0, 1, 0). The least direct gap lies at the zone-boundary point k = (0.5, 0.5, −0.5). Here k is in the reciprocal axes of the conventional cell."], "on_the_method": {"known_error": "On compounds with a large volume per atom in our tests, it missed measured formation enthalpies by 0.06 eV per atom and volumes by 1.7% on average. Its competing phases and elements may have used any of our builds. Put on one zero, their energies agreed within 0.13 meV per atom in nine of ten, but about one magnetic run in fifty ended in another state."}}, "run_times": {"relaxation_and_ground_state": ["The learned potential PET-OMat, first guess at the structure, which DFT may not use (12 atoms): 7 s on 4 vCPUs (Intel Xeon).", "Our DFT code, r²SCAN+rVV10 single point (12 atoms, 30 k-points, spin-polarised): 8 s on 4 vCPUs (AMD EPYC).", "Our DFT code, r²SCAN+rVV10 single point (12 atoms, 120 k-points): 9 s on 16 vCPUs (Intel Xeon).", "Our DFT code, r²SCAN+rVV10 relaxation (12 atoms, 30 k-points, 5 steps): 10 s on 16 vCPUs (Intel Xeon).", "Our DFT code, r²SCAN+rVV10 single point with band energies (12 atoms, 30 k-points, bands at 76 k-points): 9 s on 16 vCPUs (Intel Xeon).", "Our DFT code, r²SCAN+rVV10 single point with band energies (12 atoms, 30 k-points, bands at 18 k-points): 6 s on 4 vCPUs (AMD EPYC).", "Together these used 8.9 vCPU-minutes."]}}